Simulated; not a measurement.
{"material": "amorphous SiO₂/largely crystalline HfO₂ with an oxide layer of 50% Ac and 50% Ce, at 3.6×10¹⁴ cations/cm²", "family": "thinner and thicker dipole layers between amorphous silica and largely crystalline hafnia", "design": {"dopant": "Ce", "codopant": "Ac", "share": 50, "cations": 4}, "added_cations_1e14_per_cm2": {"Ac": 1.81, "Ce": 1.81}, "method": "Learned potentials made this structure. NEP89 quenched the two films, and PET-MAD relaxed them, and then, with every mass set to 25 u, melted the middle of the stack at 5000 K, held it at 3200 K for 4.5 ps, cooled it to 1400 K in 9 ps and then to 100 K, and relaxed it. r²SCAN at 500 eV (PAW, Γ point, dipole correction) then relaxed it for up to 12 steps, towards 0.12 eV/Å. Atoms tagged 0 stayed where the potentials put them, and those tagged 2 moved as one body. The undoped stacks' and crystalline oxides' values were calculated beforehand in the DFT code, with the same PAW files. A threshold shift is the vacuum step of a blank, which is the same stack with a layer of HfO₂, less this stack's. The blank's layer has as many cations as this one. What HSE06 adds to the blank is taken from a blank with eight. No cell was tested for whether bonds still join the silica to the hafnia.", "check_against_measurements": "At this dose the method failed its check. With La, Al and Y, mean shifts from the blank were 0.165 V off, where predicting no shift gives 0.166, though the three came out in the measured order. From the stack with no layer, which wasn't the check's zero, they were 0.05 V off. The measured values were interpolated or scaled from other doses, and the other elements and quantities are unchecked at this one. No measured shift was compared for Ac. No measured shift was compared for Ce.", "limits": "There is no silicon channel, gate metal or fixed charge, and the layer was put at the interface by hand. The potentials have no explicit long-range electrostatics. PET-MAD's energies favour large dipoles more than r²SCAN's do, so it probably exaggerates differences between layers. The slab's free faces can set its gap. The melt's height is fixed by an assumed volume for each oxide, which the added thickness mostly repeats.", "note": "This is one small glass. Its step scatters from glass to glass by 0.6 to 1.2 V, depending on the layer, so only the mean of many is a prediction. A state's shares are as the DFT code divides it among the atoms, and another division would give other shares.", "zero_of_the_shifts": "The blank only adds HfO₂ to HfO₂, which should shift nothing, yet its vacuum step lies 0.21 ± 0.05 V from that of the stack with no layer, for an unknown cause. So the zero of these shifts is unsure by about that much, and those from the blank were mostly more negative than the measured ones.", "threshold_shift_of_all_cells_V": {"mean": -0.385, "standard_error": 0.079, "cells": 124, "mean_from_the_stack_with_no_layer": -0.179}, "r2SCAN": {"vacuum_step_hafnia_less_silica_eV": -1.478, "slab_gap_eV": 1.234, "highest_filled_state_shares": {"Si": 0.03, "O": 0.95, "Hf": 0.0, "Ce": 0.0, "Ac": 0.02}, "lowest_empty_state_shares": {"Si": 0.0, "O": 0.03, "Hf": 0.0, "Ce": 0.96, "Ac": 0.0}, "threshold_shift_V": -0.346, "largest_force_left_eV_per_angstrom": 0.106, "dopants": {"Ac": {"effective_coordination_number": 5.22, "oxygen_bond_angstrom": 2.526, "share_of_its_oxygens_on_Si": 0.5, "share_of_its_oxygens_on_Hf": 0.5}, "Ce": {"effective_coordination_number": 4.65, "oxygen_bond_angstrom": 2.239, "share_of_its_oxygens_on_Si": 0.7, "share_of_its_oxygens_on_Hf": 0.3}}, "Si_O_Si_bridges": 41, "oxygens_on_one_Si": 14, "O_O_bonds": 0}, "structure_from_the_learned_potentials": {"cell_angstrom": [10.5, 10.5, 28.0], "elements": "Si O Si O O O O O O Si O O Si O O O Si O O O Si O O O Si O O O O O Si O Si Si Si Si Si Si O O O O O Si Si O O O Si O O Si O Si Si O O Si O Si O O O O Si O O O O O Si O O Hf O O O O O O O O Hf Hf O Hf O O Hf O O O O O O O O O Hf Hf Hf Hf Hf Hf Hf O Hf O O O O O Hf Hf Hf Hf O O O Hf O O O Hf O O O Hf O O O O O Hf Hf O O O O Hf O Hf O O Ce O O O Ac O Ce O O Ac O", "tags": "00101001100001000111111100000101000011100011011011010110011001000110111021122122111211212121211222121211122111121121221122221122221212211212122111111111111", "positions_angstrom": [[4.132, 8.754, 5.888], [2.688, 8.373, 5.186], [1.683, 1.892, 13.775], [7.721, 10.191, 6.249], [3.082, 2.592, 14.129], [3.812, 10.216, 6.495], [1.936, 1.716, 6.006], [4.363, 2.594, 10.228], [2.378, 8.807, 11.724], [5.612, 3.394, 6.599], [0.353, 2.418, 8.096], [10.269, 0.332, 6.602], [8.254, 7.881, 8.423], [9.676, 2.757, 10.3], [8.756, 3.938, 7.858], [3.432, 5.638, 8.306], [9.342, 2.672, 8.689], [1.846, 3.043, 10.175], [0.129, 10.374, 11.51], [6.844, 1.736, 10.279], [3.798, 8.178, 11.22], [6.515, 4.264, 10.538], [8.184, 3.522, 12.721], [1.505, 6.478, 10.109], [0.407, 1.832, 6.557], [3.043, 1.366, 8.275], [9.001, 9.326, 8.406], [4.945, 4.82, 6.176], [0.233, 7.231, 5.507], [0.708, 1.778, 15.049], [9.237, 6.753, 5.946], [3.628, 7.872, 9.645], [8.638, 3.799, 6.231], [2.546, 6.866, 8.931], [3.883, 5.871, 6.751], [1.753, 7.31, 6.033], [0.814, 6.272, 11.568], [6.95, 4.357, 12.1], [2.599, 0.626, 10.693], [9.83, 2.774, 5.73], [2.514, 5.866, 5.856], [5.71, 3.415, 8.204], [0.31, 4.743, 11.558], [3.191, 6.572, 13.494], [7.04, 8.724, 6.03], [7.835, 8.572, 12.2], [2.126, 0.376, 13.262], [8.46, 1.379, 8.211], [5.897, 2.929, 9.784], [0.718, 2.46, 12.543], [4.424, 7.41, 6.776], [8.367, 7.243, 11.463], [5.634, 8.903, 5.225], [8.006, 9.952, 15.251], [0.567, 3.23, 11.122], [9.16, 6.843, 7.569], [8.917, 5.226, 5.518], [2.977, 1.911, 9.808], [8.017, 7.29, 9.887], [3.354, 1.25, 6.707], [6.888, 8.104, 7.551], [9.945, 7.109, 11.704], [7.098, 3.296, 5.934], [4.581, 2.198, 6.195], [8.854, 0.055, 7.361], [1.652, 6.516, 12.938], [5.634, 4.01, 12.97], [1.863, 7.658, 7.653], [7.47, 6.029, 12.227], [3.523, 5.306, 14.386], [1.694, 10.289, 11.759], [8.114, 7.74, 5.283], [9.025, 1.612, 22.76], [6.305, 1.544, 17.196], [7.651, 5.046, 19.161], [6.216, 1.61, 22.81], [9.026, 5.115, 22.758], [8.18, 8.635, 19.088], [1.286, 3.361, 20.998], [3.781, 8.611, 22.761], [6.393, 5.049, 15.263], [3.94, 7.874, 14.224], [0.366, 8.224, 16.177], [10.32, 10.359, 22.387], [5.439, 1.873, 15.464], [3.574, 3.286, 18.619], [3.776, 1.617, 22.756], [7.823, 0.144, 16.793], [7.653, 1.612, 21.287], [0.212, 6.113, 15.651], [3.817, 6.86, 20.801], [2.448, 1.622, 19.185], [9.032, 8.613, 22.761], [0.154, 7.452, 17.991], [4.976, 1.72, 18.701], [3.773, 5.115, 22.762], [6.215, 5.11, 22.811], [3.811, 3.368, 20.801], [4.744, 3.727, 14.711], [5.07, 6.862, 22.387], [6.459, 5.204, 17.271], [2.405, 5.113, 21.285], [9.008, 3.375, 18.585], [8.951, 6.754, 18.677], [3.59, 6.911, 18.586], [6.536, 3.362, 20.998], [10.323, 6.862, 22.382], [6.535, 9.263, 14.827], [7.501, 3.265, 17.127], [7.741, 1.528, 19.081], [0.061, 10.149, 17.281], [9.062, 3.36, 20.804], [1.046, 5.236, 17.289], [0.939, 1.676, 17.037], [7.653, 5.112, 21.287], [3.694, 0.06, 18.614], [9.065, 10.36, 20.803], [0.966, 5.112, 22.808], [4.801, 3.947, 17.167], [9.031, 10.455, 18.584], [0.966, 1.611, 22.814], [6.222, 8.613, 22.812], [6.539, 10.361, 20.995], [5.065, 3.362, 22.385], [5.097, 8.98, 11.742], [2.018, 9.063, 15.491], [6.541, 6.863, 21.0], [5.073, 10.36, 22.385], [1.289, 10.362, 20.999], [3.816, 10.358, 20.804], [2.901, 8.729, 19.094], [9.066, 6.863, 20.801], [10.246, 5.05, 18.844], [2.408, 8.613, 21.287], [2.402, 1.612, 21.288], [2.095, 3.431, 17.243], [2.727, 5.12, 19.161], [1.292, 6.864, 20.993], [2.488, 6.62, 17.019], [10.316, 3.36, 22.387], [10.21, 1.726, 18.676], [7.658, 8.612, 21.288], [0.973, 8.61, 22.81], [8.233, 6.146, 16.896], [3.752, 10.102, 15.27], [5.415, 6.71, 18.01], [4.024, 6.72, 12.04], [8.315, 0.6, 14.183], [8.892, 4.526, 14.941], [2.718, 0.672, 16.894], [6.03, 7.822, 13.354], [5.012, 10.112, 17.162], [10.116, 3.528, 16.788], [8.41, 0.77, 11.86], [9.127, 8.774, 15.361]]}, "structure_after_r2SCAN": {"cell_angstrom": [10.5, 10.5, 28.0], "elements": "Si O Si O O O O O O Si O O Si O O O Si O O O Si O O O Si O O O O O Si O Si Si Si Si Si Si O O O O O Si Si O O O Si O O Si O Si Si O O Si O Si O O O O Si O O O O O Si O O Hf O O O O O O O O Hf Hf O Hf O O Hf O O O O O O O O O Hf Hf Hf Hf Hf Hf Hf O Hf O O O O O Hf Hf Hf Hf O O O Hf O O O Hf O O O Hf O O O O O Hf Hf O O O O Hf O Hf O O Ce O O O Ac O Ce O O Ac O", "tags": "00101001100001000111111100000101000011100011011011010110011001000110111021122122111211212121211222121211122111121121221122221122221212211212122111111111111", "positions_angstrom": [[4.132, 8.754, 5.888], [2.688, 8.373, 5.186], [1.383, 1.968, 13.68], [7.721, 10.191, 6.249], [2.722, 2.782, 13.955], [3.812, 10.216, 6.495], [1.936, 1.716, 6.006], [4.294, 2.625, 10.226], [2.346, 8.892, 11.696], [5.612, 3.394, 6.599], [0.353, 2.418, 8.096], [10.269, 0.332, 6.602], [8.254, 7.881, 8.423], [9.605, 2.863, 10.27], [8.756, 3.938, 7.858], [3.432, 5.638, 8.306], [9.342, 2.672, 8.689], [1.791, 3.103, 10.143], [0.034, 10.318, 11.398], [6.781, 1.781, 10.232], [3.731, 8.2, 11.225], [6.356, 4.338, 10.458], [7.958, 3.562, 12.608], [1.448, 6.536, 10.085], [0.407, 1.832, 6.557], [3.043, 1.366, 8.275], [9.001, 9.326, 8.406], [4.945, 4.82, 6.176], [0.233, 7.231, 5.507], [0.364, 1.885, 14.912], [9.237, 6.753, 5.946], [3.625, 7.859, 9.658], [8.638, 3.799, 6.231], [2.546, 6.866, 8.931], [3.883, 5.871, 6.751], [1.753, 7.31, 6.033], [0.686, 6.354, 11.513], [6.727, 4.404, 12.014], [2.506, 0.69, 10.677], [9.83, 2.774, 5.73], [2.514, 5.866, 5.856], [5.71, 3.415, 8.204], [0.327, 4.792, 11.581], [2.935, 6.721, 13.498], [7.04, 8.724, 6.03], [7.672, 8.54, 12.307], [1.925, 0.464, 13.21], [8.46, 1.379, 8.211], [5.817, 2.951, 9.759], [0.452, 2.416, 12.406], [4.424, 7.41, 6.776], [8.18, 7.27, 11.46], [5.634, 8.903, 5.225], [7.602, 10.162, 15.14], [0.497, 3.301, 11.06], [9.16, 6.843, 7.569], [8.917, 5.226, 5.518], [2.916, 1.954, 9.787], [7.867, 7.35, 9.881], [3.354, 1.25, 6.707], [6.888, 8.104, 7.551], [9.762, 7.09, 11.601], [7.098, 3.296, 5.934], [4.581, 2.198, 6.195], [8.854, 0.055, 7.361], [1.427, 6.763, 12.896], [5.398, 4.08, 12.876], [1.863, 7.658, 7.653], [7.269, 6.052, 12.203], [3.12, 5.424, 14.372], [1.582, 10.328, 11.689], [8.114, 7.74, 5.283], [8.37, 1.899, 22.5], [5.812, 1.789, 17.061], [7.031, 5.322, 18.899], [5.561, 1.896, 22.55], [8.371, 5.401, 22.498], [7.582, 8.912, 18.85], [0.631, 3.648, 20.739], [3.126, 8.897, 22.501], [5.878, 5.438, 15.023], [3.702, 7.998, 14.235], [-0.011, 8.424, 16.049], [9.665, 10.646, 22.127], [4.985, 1.987, 15.289], [3.047, 3.559, 18.36], [3.121, 1.904, 22.496], [7.35, 0.389, 16.643], [6.998, 1.898, 21.028], [-0.329, 6.323, 15.507], [3.162, 7.147, 20.542], [1.852, 1.909, 18.891], [8.377, 8.9, 22.501], [-0.392, 7.72, 17.858], [4.416, 1.997, 18.517], [3.118, 5.401, 22.502], [5.56, 5.397, 22.552], [3.156, 3.655, 20.542], [4.363, 3.862, 14.554], [4.415, 7.148, 22.127], [5.9, 5.508, 17.038], [1.75, 5.399, 21.026], [8.446, 3.619, 18.354], [8.372, 7.045, 18.428], [2.962, 7.204, 18.343], [5.881, 3.648, 20.738], [9.668, 7.148, 22.123], [6.143, 9.444, 14.75], [6.992, 3.542, 16.855], [7.162, 1.802, 18.844], [-0.371, 10.38, 17.157], [8.407, 3.647, 20.544], [0.508, 5.434, 17.116], [0.481, 1.883, 16.914], [6.998, 5.398, 21.027], [3.166, 0.327, 18.393], [8.41, 10.646, 20.543], [0.311, 5.399, 22.549], [4.343, 4.119, 16.906], [8.524, 10.699, 18.373], [0.311, 1.897, 22.554], [5.567, 8.9, 22.553], [5.884, 10.647, 20.735], [4.41, 3.648, 22.125], [5.037, 8.955, 11.779], [1.653, 9.257, 15.336], [5.886, 7.149, 20.741], [4.418, 10.646, 22.126], [0.634, 10.648, 20.739], [3.161, 10.645, 20.544], [2.289, 9.02, 18.838], [8.411, 7.15, 20.541], [9.637, 5.305, 18.611], [1.753, 8.899, 21.027], [1.747, 1.899, 21.028], [1.627, 3.682, 16.97], [2.105, 5.392, 18.874], [0.637, 7.15, 20.733], [1.843, 6.965, 16.778], [9.661, 3.647, 22.127], [9.643, 1.976, 18.497], [7.002, 8.898, 21.028], [0.317, 8.897, 22.55], [7.639, 6.484, 16.664], [3.426, 10.242, 15.119], [4.764, 6.957, 17.739], [3.861, 6.762, 12.095], [7.925, 0.812, 14.106], [8.412, 4.7, 14.8], [2.292, 0.896, 16.654], [5.859, 7.809, 13.438], [4.574, 10.322, 17.061], [9.658, 3.711, 16.622], [8.369, 0.916, 11.814], [8.729, 8.996, 15.26]]}, "run_times": ["melt and quench of 2 cells with the learned potential PET-MAD, 64 runs (155 atoms): 1,849 to 4,348 s each on 4 vCPUs (AMD EPYC, Intel Xeon).", "r²SCAN relaxation, 128 runs (155 atoms): 403 to 8,822 s each on 16 vCPUs (AMD EPYC, Intel Xeon).", "HSE06 single point, 4 runs (155 atoms): 722 to 1,228 s each on 16 vCPUs (AMD EPYC, Intel Xeon)."]}